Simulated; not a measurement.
{"formula": "Ti4CrRu3", "space_group": "P4/mmm", "property": "Bader charges", "method": {"name": "r²SCAN, with Bader's analysis of the density", "program": "our DFT code", "known_error": "In our tests on over 100 crystals, our DFT code's and VASP's mean charges of an element differed by 0.01 e in the median, and by about 0.3 e at most, in perchlorates, where our DFT code's match a calculation with all the electrons."}, "notes": ["Sites are numbered by element in the order of the structure's list, and are given only where an element's atoms differ by 0.05 e or more.", "A Bader charge is not an oxidation state: in a salt it's usually smaller, and in an alloy it also counts how the atoms share the space.", "Our own script averages the atoms' charges, and gives any maximum of the density on a bond between two like atoms of a non-metal or metalloid to those atoms.", "Electrons between the atoms, as in an electride, count as an atom's unless the density has a maximum there.", "The remaining notes are on the crystal's structure and ground state.", "r²SCAN puts the magnetic metals Cr, Fe and Co too low in energy beside many of their compounds, so one that has been made can seem unstable, most of all where that element is among its competing phases.", "r²SCAN can give a metal moments that are too large, or that the real one lacks, and can choose the wrong order."], "caution": "The crystal's structure or ground state is in some doubt; see the notes after the results.", "structure": {"cell": {"a": 3.06, "c": 12.324}, "sites": [["Ti", "2g", 0, 0, 0.1263], ["Ti", "2g", 0, 0, 0.3749], ["Cr", "1c", 0.5, 0.5, 0], ["Ru", "1d", 0.5, 0.5, 0.5], ["Ru", "2h", 0.5, 0.5, 0.2514]], "relaxed_in": "r²SCAN", "starting_structure": "a calculated one from the Alexandria database"}, "values": {"mean_charges_e": {"Ti": 1.32, "Cr": -0.78, "Ru": -1.5}, "charges_of_unlike_sites_e": {"Ti1": 1.21, "Ti2": 1.44, "Ru1": -1.44, "Ru2": -1.53}, "mean_basin_volumes_Å3": {"Ti": 9.6, "Cr": 16.9, "Ru": 20.0}}, "ground_state": {"method": "r²SCAN", "program": "our DFT code", "energy_above_hull_meV_per_atom": 23, "magnetic_order": "antiferromagnetic", "kind_of_order_is_decided_in_this_method": false}, "notes_on_the_results": {"notes": ["The remaining notes are on the crystal's structure and ground state.", "The magnetic order is undecided, since the lowest states are too close to rank with confidence."]}, "run_times": {"this_property": ["Our DFT code, r²SCAN single point with Bader charges (16 atoms, 392 k-points, spin-polarised): 40 s on 16 vCPUs (AMD EPYC)."]}}